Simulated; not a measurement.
{"reaction": "Ba(OH)2 → Ba(OH) + OH", "what": "Loss of OH from dihydroxobarium as a radical, in the gas", "ligands": {"OH": "hydroxo"}, "about": "Each species is calculated as one uncharged molecule in vacuum, in its lowest form found, whatever its form in a real solid, liquid or vapour. Molecules are chosen to fill series, and some have never been made.", "series": ["Loss of OH from M(OH)2 as a radical, in the gas", "Loss of X from BaX2 as a radical, in the gas"], "method": {"program": "The DFT code, in Gaussian basis sets, with all electrons and scalar relativity (X2C).", "structures": "Shapes, conformers and spins were searched with the learned potential OrbMol-v2. The lowest few of each spin were then relaxed in PBE0-D3(BJ), which also gave the harmonic vibrations. That used x2c-TZVPPall on C and H, and the energies' basis on other atoms.", "energies": "Single points on those structures, each with a search for lower electronic states, in x2c-TZVPPall (quadruple zeta from K on) with added diffuse functions, and with no counterpoise correction. Open shells are unrestricted, and so is a singlet where that lowers it. Each species has the spin that is lowest in ωB97M-V, which is the main method. ωB97M(2) is a double hybrid.", "CCSD(T)": "On restricted Hartree–Fock orbitals, in x2c-TZVPPall, plus MP2's change on going to x2c-QZVPPall with added diffuse functions. Hf to Hg instead have cc-pwCVTZ-PP and cc-pwCVQZ-PP, with core potentials. The valence is correlated, with any shells just under it, and the rest is frozen. It isn't extrapolated to a complete basis.", "thermal_terms": "An ideal gas at 1 bar, of rigid rotors with PBE0-D3(BJ)'s unscaled harmonic vibrations. The entropy of modes under about 100 cm⁻¹ is damped by Grimme's formula. Only one conformer counts, so entropies and free energies of floppy molecules are rough. All the methods share these terms, and the spin–orbit shift.", "charges_and_bond_orders": "Intrinsic charges and spin populations come from the DFT code's own form of intrinsic atomic orbitals, and bond orders are Wiberg–Mayer indices in similar orbitals.", "spin_orbit_coupling": "Its shift is that of self-consistent two-component PBE0, in a triple-zeta basis with spin–orbit core potentials on heavy atoms. A light degenerate radical has its first-order lowering instead, and a free F, Cl or Br atom has its hydride's shift plus that lowering (an atom's from the DFT code's built-in PBE atom)."}, "check_against_measurements": "This reaction counts as unchecked, as the check had too few cases like it. On 36 measured main-group bond enthalpies (nearly all to H, halogens or alkyls, and none of them to Ga or In), ωB97M-V is off by a mean of 10 kJ/mol (3.1%), and passes the marks that were set beforehand.", "check_of_the_search": "Of 139 random reactions that were searched again, with 2.5 times the effort and other random starts, 0 of 263 species and 2 of 32 saddles came out over 4 kJ/mol lower. The largest fall in a barrier was 41 kJ/mol (13%). The reaction enthalpies moved by a mean of 0.1 kJ/mol (0.04%). That leaves out 1 whose repeat hadn't ended.", "products_less_reactants": {"enthalpy_at_298_K_kJ_per_mol": {"ωB97M-V": 448.5, "PBE0-D3(BJ)": 425.6, "r²SCAN-D4": 434.6, "ωB97M(2)": 435.5, "CCSD(T)": 435.2}, "agreement": "The 5 values agree on its sign. They span 23 kJ/mol, or 5% of ωB97M-V's.", "its_parts_kJ_per_mol": {"ωB97M-V electronic energy": 454.3, "spin–orbit shift": -0.6, "PBE0-D3(BJ) zero-point energy": -8.8, "heating to 298 K": 3.6}, "PBE0-D3(BJ)_entropy_at_298_K_J_per_mol_K": 128, "ωB97M-V_Gibbs_energy_at_1_bar_kJ_per_mol": {"298 K": 410, "500 K": 384, "700 K": 358}, "D3(BJ)_dispersion's_part_of_PBE0's_value_kJ_per_mol": 0.8}, "the_broken_bond_in_PBE0-D3(BJ)": {"ligand": "OH", "distances_Å": {"Ba–O": 2.255}, "bond_order": 0.34, "relaxed_force_constant_N_per_m": 178, "ligand's_intrinsic_charge_e": -0.98, "ligand's_Bader_charge_e": -0.81, "electronic_energy_to_part_the_unrelaxed_fragments_kJ_per_mol": 434, "their_relaxation_afterwards_kJ_per_mol": {"the rest": -4, "the ligand": -1}}, "ceilings_on_the_rate": {"method": "A rough ceiling, as no path was searched: the equilibrium constant, times the rate at which the two products would rejoin if every collision of hard spheres 5 Å across did so, and at most kT/h. A barrier to rejoining, a change of spin or the need to line up makes the real rate lower, perhaps by powers of ten. It's the forward rate alone, in the high-pressure limit, so a small molecule at a reactor's pressure can be far slower, and a surface far faster. The rates aren't checked against measurements, and an error of 10 kJ/mol changes one 8-fold at 300 °C. The methods share their entropies, whose error can be tenfold too, and isn't in the spread.", "200 °C": {"log10_of_the_rate_per_s": {"ωB97M-V": -32.8, "PBE0-D3(BJ)": -30.2, "r²SCAN-D4": -31.2, "ωB97M(2)": -31.3, "CCSD(T)": -31.3}, "spread_across_methods_in_powers_of_ten": 2.5, "in_ωB97M-V": {"set_by": "the products' parting", "ΔH_kJ_per_mol": 448, "log10_of_the_prefactor_of_exp(−ΔH/RT)_per_s": 16.7}}, "300 °C": {"log10_of_the_rate_per_s": {"ωB97M-V": -24.2, "PBE0-D3(BJ)": -22.1, "r²SCAN-D4": -22.9, "ωB97M(2)": -23.0, "CCSD(T)": -22.9}, "spread_across_methods_in_powers_of_ten": 2.1, "in_ωB97M-V": {"set_by": "the products' parting", "ΔH_kJ_per_mol": 447, "log10_of_the_prefactor_of_exp(−ΔH/RT)_per_s": 16.6}}, "400 °C": {"log10_of_the_rate_per_s": {"ωB97M-V": -18.1, "PBE0-D3(BJ)": -16.3, "r²SCAN-D4": -17.0, "ωB97M(2)": -17.1, "CCSD(T)": -17.1}, "spread_across_methods_in_powers_of_ten": 1.8, "in_ωB97M-V": {"set_by": "the products' parting", "ΔH_kJ_per_mol": 447, "log10_of_the_prefactor_of_exp(−ΔH/RT)_per_s": 16.5}}}, "species": [{"species": "Ba(OH)2", "name": "dihydroxobarium", "formula": "H2BaO2", "spin": "singlet", "starts_relaxed": {"by the learned potential": 32, "by DFT, until clearly higher": 3}, "in_PBE0-D3(BJ)": {"bonds_to_the_centre": [{"ligand": "OH", "count": 2, "distances_Å": {"Ba–O": 2.255}, "bond_order": 0.34, "relaxed_force_constant_N_per_m": 178, "ligand's_intrinsic_charge_e": -0.98}], "angles_degrees": {"O–Ba–O": [124]}, "centre's_charge_e": {"intrinsic": 1.96, "Bader": 1.61}, "dipole_moment_D": 4.15, "highest_filled_level_eV": -6.75, "orbital_gap_eV": 5.75, "zero_point_energy_kJ_per_mol": 62.0, "entropy_at_298_K_J_per_mol_K": 311, "strongest_harmonic_infrared_bands_[cm⁻¹,km/mol]": [[332, 129], [365, 148], [384, 286], [445, 271], [480, 85]], "atoms_Å": "Ba 0.000 0.000 0.000; O -0.418 -0.419 -2.176; H -0.784 -0.706 -3.009; O -1.315 -0.676 1.702; H -2.001 -1.053 2.249"}}, {"species": "Ba(OH)", "name": "hydroxobarium", "formula": "HBaO", "spin": "doublet", "⟨S²⟩_in_ωB97M-V": 0.75, "starts_relaxed": {"by the learned potential": 8, "by DFT, until clearly higher": 3}, "in_PBE0-D3(BJ)": {"bonds_to_the_centre": [{"ligand": "OH", "count": 1, "distances_Å": {"Ba–O": 2.178}, "bond_order": 0.38, "relaxed_force_constant_N_per_m": 230, "ligand's_intrinsic_charge_e": -1.0}], "centre's_charge_e": {"intrinsic": 1.0, "Bader": 0.79}, "centre's_intrinsic_spin_population": 0.98, "dipole_moment_D": 0.87, "highest_filled_level_eV": -3.18, "orbital_gap_eV": 1.81, "zero_point_energy_kJ_per_mol": 30.7, "entropy_at_298_K_J_per_mol_K": 256, "strongest_harmonic_infrared_bands_[cm⁻¹,km/mol]": [[334, 92], [509, 100], [3951, 98]], "atoms_Å": "Ba 0.000 0.000 0.000; O -0.226 -0.946 1.949; H -0.325 -1.362 2.803"}}, {"species": "OH", "name": "hydroxyl radical", "formula": "HO", "smiles": "[OH]", "spin": "doublet", "⟨S²⟩_in_ωB97M-V": 0.753}], "run_times": ["search over shapes, conformers and spins, with the learned potential OrbMol-v2, 3 runs (2 to 5 atoms): 7 to 21 s each on 4 vCPUs (AMD EPYC, Intel Xeon).", "PBE0-D3(BJ) relaxations and vibrations, in the DFT code, 3 runs (2 to 5 atoms): 5 to 132 s each on 4 vCPUs (AMD EPYC).", "single points in four functionals, with PBE0's charges and bond orders, in the DFT code, 3 runs (2 to 5 atoms): 8 to 100 s each on 4 vCPUs (AMD EPYC).", "PBE0 single points without and with spin–orbit coupling, in the DFT code, 3 runs (2 to 5 atoms): 4 to 16 s each on 4 vCPUs (AMD EPYC).", "CCSD(T) in a triple-zeta basis, and MP2 in a quadruple-zeta one, in the DFT code, 2 runs (3 to 5 atoms): 12 to 28 s each on 8 vCPUs (AMD EPYC).", "CCSD(T) in a triple-zeta basis, and MP2 in a quadruple-zeta one, in the DFT code (2 atoms): 3 s on 4 vCPUs (AMD EPYC).", "PBE0-D3(BJ) single points of the two unrelaxed fragments, in the DFT code (3 atoms): 11 s on 4 vCPUs (AMD EPYC)."]}